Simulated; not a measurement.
{"formula": "Cs2TcICl5", "space_group": "I4mm", "property": "orbital make-up of the electronic states", "method": {"name": "r²SCAN+rVV10, with Löwdin's projections of the states", "program": "our DFT code", "known_error": "In our tests on 61 crystals, our DFT code and VASP agreed within 0.05 eV on a centre and 1 point on a share nine times in ten, but another choice of orbitals often changes a share by 10 to 60% of itself, and typically moves a centre by 0.1 eV, or by 0.3 for an early metal's d and 0.7 for a metal's p."}, "notes": ["Our DFT code projects the states on free atoms' orbitals, made orthogonal by Löwdin's method, and our own script averages over energy, so counts and shares are approximate.", "A shell's centre is the mean energy of the middle 80% of its filled states, over all its element's atoms, and its marks are the means around their 10% and 90% points. Its count includes its share of the bonds, so a formally empty shell has one too.", "Energies are from the valence-band top, and states are counted down to −12 eV, or −17 for Cs 5p, I 5p and Cl 3p. A shell may have gaps between its marks, so its centre is a mean and needn't be a level. Weight in a distant band can pull a mark far out, and the centre too.", "The shares of the highest filled and the lowest empty state are means over any states that are degenerate with them. Those within 0.3 eV can differ, since a flatter band nearby can outweigh that state.", "The rest of the states lies in shells that aren't named, such as most elements' outer s, or in no orbital, as between the atoms. Most metals' empty p shells aren't projected on, so their neighbours' counts and shares take in part of that weight.", "The empty d shell of Cs isn't projected on, so the other atoms' shares take in part of that weight.", "These states are calculated without spin–orbit coupling, which would split Cs 5p and I 5p.", "The remaining notes are on the crystal's structure and ground state.", "Without a U, the gap in r²SCAN+rVV10 of a compound with moments on an open d shell can be several times too narrow.", "With spin–orbit coupling a gap in r²SCAN+rVV10 is usually too narrow, so it needn't be nearer the real one than the gap without.", "r²SCAN+rVV10 can choose the wrong magnetic order, or give one to a crystal that really has none."], "values": {"filled_shells": {"Cs 5p": {"electrons_per_atom": 6.0, "centre_eV": -6.72, "lower_mark_eV": -6.8, "upper_mark_eV": -6.4}, "Tc 4d": {"electrons_per_atom": 5.2, "centre_eV": -2.92, "lower_mark_eV": -4.3, "upper_mark_eV": -0.4}, "I 5p": {"electrons_per_atom": 5.3, "centre_eV": -1.0, "lower_mark_eV": -3.2, "upper_mark_eV": -0.2}, "Cl 3p": {"electrons_per_atom": 5.5, "centre_eV": -2.31, "lower_mark_eV": -4.1, "upper_mark_eV": -0.9}}, "shares_within_0.3_eV_of_the_valence_band_top_percent": {"I 5p": 65, "Cl 3p": 21, "Tc 4d": 12, "the rest": 2}, "shares_within_0.3_eV_of_the_conduction_band_bottom_percent": {"Tc 4d": 78, "Cl 3p": 16, "I 5p": 3, "the rest": 3}, "shares_of_the_highest_filled_state_percent": {"I 5p": 77, "Cl 3p": 21, "Tc 4d": 1, "the rest": 2}, "shares_of_the_lowest_empty_state_percent": {"Tc 4d": 79, "Cl 3p": 15, "the rest": 6}}, "structure": {"cell": {"a": 7.563, "c": 9.93}, "sites": [["Cs", "4b", 0, 0.5, 0], ["Tc", "2a", 0, 0, 0.2494], ["I", "2a", 0, 0, 0.9758], ["Cl", "2a", 0, 0, 0.4894], ["Cl", "8c", 0.2216, 0.2216, 0.2481]], "relaxed_in": "r²SCAN+rVV10", "starting_structure": "a calculated one from the Alexandria database"}, "ground_state": {"method": "r²SCAN+rVV10", "program": "our DFT code", "energy_above_hull_meV_per_atom": 18, "magnetic_order": "antiferromagnetic"}, "notes_on_the_results": {"notes": ["The highest energy at which Cs 5p holds most of the states is −6.57 eV, and the next band begins 2.00 eV above that."]}, "run_times": {"this_property": ["Our DFT code, r²SCAN+rVV10 single point with density of states (18 atoms, 48 k-points, 384-point k-mesh for the density of states, spin-polarised): 2.8 min on 16 vCPUs (Intel Xeon)."]}}